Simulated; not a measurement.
{"step": "SiH3CH3* → CH3* + SiH3*", "covered_by": "O*, 23 in the cell, or 17.0 a nm²", "face": "Mo₃Si(110)", "about": "Part of a network of reactions for the thermal atomic layer deposition of Mo3Si on itself. The slab was cut from the crystal at rev-vdW-DF2's lattice (a = 4.891 Å), and is 6.7 Å thick, with its lowest 44% of atoms held and Si outermost. In rev-vdW-DF2 it had the lowest surface energy of 15 endings of 5 low-index faces that aren't polar, each in its smallest cell, at chemical potentials midway between those of the film's equilibria with its two neighbouring solids. In rev-vdW-DF2's tests of this slab with Cl, CO and an adatom, a finer k-mesh than the energies' moved an energy of adsorption by up to 0.008 eV (0.5%), a wider cell (where the site was the same) by 0.005 eV (0.3%), and more held layers by 0.05 eV (3.1%), where the percentages are of those energies' mean size.", "method": "Plane-wave PAW DFT in our DFT code. rev-vdW-DF2 made the structures and vibrations, from starts that learned potentials proposed, and r²SCAN+rVV10, optB88-vdW and RPBE are single points on those structures. optB88-vdW is close kin to rev-vdW-DF2, so their agreement shows little. RPBE has no dispersion, so it binds large fragments too weakly, to the slab and to each other. A star marks what is adsorbed. Energies are electronic, with no zero-point energy unless they say so. PET-MAD ran with D3 dispersion. The slab is Mo48Si24, with its lowest 32 atoms held, in a cell of 1.35 nm² by 25 Å, with a dipole correction. Its k-mesh is 2×2 shifted for structures and 3×3 shifted for energies, which are extrapolated from a Gaussian smearing of 0.2 eV. Each energy had a search for lower electronic states. rev-vdW-DF2's also tested for a magnet, and the other methods have spin only where it found one. In a bond or a structure the slab's atoms are marked (s) and the layer's (l), and z is from the slab's highest atom under the layer alone. Atoms count as bonded within 1.22 times the sum of their covalent radii plus 0.1 Å, and hollows of different stacking aren't told apart. Wavenumbers are with the slab held still, so by the reduced mass the stretch of a bond to one of its atoms is too low, by up to about half where that atom is much the lighter. The layer is held still too, so the stretch of a heavy atom's bond to one of its light atoms can be several times too low. The layer's copies are spectators, and whatever the equation names is added to them. Every structure has that same count, which stay whole on the slab but are arranged anew, and its energy is taken against the layer alone, as its own search arranged it, which needn't be the lowest way. What is added can squeeze the spectators into the rest of a small cell, which can cost more than on a wide face at this coverage. Only a metal atom that is added, bare or in a complex, may bond to spectators, and not if one of its ligands is their like. Any other bond to one counts as another species, and so as another step. Whether such a layer would form, or last at a process's temperature, isn't tested here. Each reactant and product is at its lowest found, in a cell of its own with the whole layer. But SiH3CH3* was sought by landing the free molecule, so a lower form may lie behind a barrier. A path may pass through such a form, and the values still count from the given one.", "the_layer_alone_in_rev-vdW-DF2": {"copies_by_their_bonds": {"O to 2 Mo and 1 Si": 15, "O to 1 Mo and 1 Si": 3, "O to 2 Si": 2, "O to 1 Mo and 2 Si": 1, "O to 4 Mo and 1 Si": 1, "O to 3 Mo and 1 Si": 1}, "copies_under_a_slab_atom": 3, "it_rebuilds_the_face": "It moves atoms of the slab by up to about 1.2 Å."}, "search": "The learned potential PET-MAD began 36 scans and 80 guesses with the bonds half made, tried tops in 144 further arrangements of the spectators, and refined the lowest.", "known_errors": ["Against 15 barriers of small molecules on Ru, Rh, Ir and NiAl, derived from measurements (three are those of functionals that match molecular beams, one of them RPBE), the mean absolute error was 0.41 eV (46% of the mean size) in rev-vdW-DF2, 0.50 (55%) in r²SCAN+rVV10, 0.35 (39%) in optB88-vdW and 0.16 (18%) in RPBE. On average rev-vdW-DF2 put the 7 from the gas 0.56 eV (77%) too low, the 5 splittings on the surface 0.29 eV (31%) too low and the 3 recombinations 0.28 eV (22%) too high. In rev-vdW-DF2, 29 differences between them of over 0.2 eV (0.87 on average) were 58% off, and 86% had the right sign. So rev-vdW-DF2 missed our pass mark (0.2 eV and 25%, with differences under 50% off and 85% right in sign). RPBE met it. Trends between faces are barely tested. No measured case had a halogen, a precursor or a large ligand, or was on Mo or a silicide.", "That check is of clean faces. Among spectators only two values were checked, water's binding among O on Ru and CO's barrier to burning among O on Rh (with 0.44 of a layer, against the measured 0.5), and the mean absolute error was 0.18 eV (20% of the mean size) in rev-vdW-DF2, 0.33 (37%) in r²SCAN+rVV10, 0.18 (21%) in optB88-vdW and 0.27 (30%) in RPBE. These are too few for a pass.", "A lower arrangement may exist. A fragment that is no step's reactant has seldom had such a start.", "Of 161 random states and tops on covered faces, a search twice as long from another seed found one lower by over 0.1 eV for 29 (18%), by 1.12 eV at most, and only a higher one for 25. It found one for 1 of the 2 that had none.", "In 14 random cases with no spin in the narrower cells, VASP's r²SCAN+rVV10 gave the saddles' heights over their two ends within 0.008 eV of this program's on average (1.0% of their mean size), and 0.04 eV at worst."], "outcome": "Its barrier is unknown, which doesn't show that the step is slow. DFT converged no saddle on the lowest proposed path, and gave no sound estimate of its top.", "reaction_energy_eV": {"covered": {"r²SCAN+rVV10": -3.55, "optB88-vdW": -3.2, "RPBE": -3.3, "signs": "agree"}, "clean": {"rev-vdW-DF2": 0.18, "r²SCAN+rVV10": 0.16, "optB88-vdW": 0.22, "RPBE": 0.23}}, "notes": ["SiH3CH3* is bound differently on the clean face (Si to 2 Mo and 2 Si; H to 1 Mo (×2)), so the two faces' values are of unlike states."], "doubts": ["Some of these results are doubtful; see the notes after them."], "notes_on_the_results": {"doubts": ["SiH3CH3*, with the layer, moves an atom of the slab by about 1.76 Å, so it doesn't simply lie on the face as that was cut.", "On PET-MAD 15 of 112 starts of SiH3CH3* broke up, so it may split where it reaches the slab, as most of those starts put it in a ready hole in the layer. Its state is only the lowest that stayed whole.", "CH3*, with the layer, moves an atom of the slab by about 1.79 Å, so it doesn't simply lie on the face as that was cut.", "SiH3*, with the layer, moves an atom of the slab by about 1.77 Å, so it doesn't simply lie on the face as that was cut."]}, "run_times": ["a search for a fragment's layers with the learned potential PET-MAD (104 atoms): 3,660 s on 16 vCPUs (AMD EPYC).", "anneals by molecular dynamics, and relaxations with a learned potential, and not DFT (95 atoms): 125 s on one shared H100.", "relaxations with a learned potential, and not DFT (95 atoms): 3 s on one shared H100.", "rev-vdW-DF2 relaxation of a slab in our DFT code, 4 runs (95 atoms): 105 to 137 s each on 16 vCPUs (AMD EPYC).", "rev-vdW-DF2 single point on a slab in our DFT code, with a search for lower electronic states, 3 runs (95 atoms): 63 to 1,166 s each on 16 vCPUs (AMD EPYC, Intel Xeon).", "a search for a fragment's poses with the learned potential PET-MAD (80 atoms): 609 s on 16 vCPUs (AMD EPYC).", "a search for a step's saddles with the learned potential PET-MAD, 2 runs (80 to 103 atoms): 945 to 3,635 s each on 16 vCPUs (AMD EPYC, Intel Xeon).", "a search for a fragment's poses among spectators with the learned potential PET-MAD (103 atoms): 927 s on 16 vCPUs (AMD EPYC).", "rev-vdW-DF2 search for a saddle and its ends in our DFT code, with the learned potential PET-MAD choosing the steps, 2 runs (103 atoms): 1,726 to 20,267 s each on 16 vCPUs (Intel Xeon).", "r²SCAN+rVV10 single point on a slab in our DFT code, with a search for lower electronic states (95 atoms): 768 s on 16 vCPUs (Intel Xeon).", "optB88-vdW single point on a slab in our DFT code, with a search for lower electronic states (95 atoms): 69 s on 16 vCPUs (AMD EPYC).", "RPBE single point on a slab in our DFT code, with a search for lower electronic states (95 atoms): 66 s on 16 vCPUs (Intel Xeon).", "rev-vdW-DF2 relaxation of a held top in our DFT code, with the learned potential PET-MAD choosing the steps (103 atoms): 398 s on 16 vCPUs (Intel Xeon)."]}